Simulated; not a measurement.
{"formula": "BaPt2S3", "space_group": "P4_12_12", "property": "spin–orbit splittings at the band edges", "method": {"name": "r²SCAN with spin–orbit coupling", "program": "dft", "known_error": "In our tests on 11 semiconductors with no atom heavier than tellurium, r²SCAN's split-off energies were typically 5% under the measured ones (in Carrier and Wei, arXiv:cond-mat/0403409), while its gaps are usually too narrow, and its spin splittings have had only one test against measurement (Sakano et al., arXiv:1205.3005)."}, "notes": ["The bands, and so the gap, were made self-consistent with spin–orbit coupling, with no atom moved.", "Coordinates of k are in the reciprocal axes of the conventional cell.", "The remaining notes are on the crystal's structure and ground state.", "The gap in r²SCAN is typically 20 to 30% too narrow, by our tests."], "values": {"r²SCAN_gap_without_the_coupling_eV": 1.57, "r²SCAN_gap_with_the_coupling_eV": 1.54, "valence_top_at": "near k = (0.46, 0, 0.42)", "conduction_bottom_at": "near k = (0, 0, 0.04)", "valence_spin_splitting_meV": 5, "conduction_spin_splitting_meV": 5, "conduction_spin_splitting_coefficient_α_eV_Å": 0.12}, "structure": {"cell": {"a": 11.127, "c": 13.214}, "sites": [["Ba", "4a", 0.1057, 0.1057, 0], ["Ba", "8b", 0.1015, 0.6777, 0.9983], ["Pt", "4a", 0.3865, 0.3865, 0], ["Pt", "4a", 0.6108, 0.6108, 0], ["Pt", "8b", 0.0399, 0.3652, 0.1164], ["Pt", "8b", 0.1426, 0.2309, 0.3679], ["S", "4a", 0.9018, 0.9018, 0], ["S", "8b", 0.0946, 0.0984, 0.761], ["S", "8b", 0.105, 0.6756, 0.2314], ["S", "8b", 0.1118, 0.6801, 0.731], ["S", "8b", 0.1141, 0.6786, 0.4978]], "relaxed_in": "r²SCAN", "starting_structure": "a calculated one from the Materials Project"}, "ground_state": {"method": "r²SCAN", "program": "dft", "energy_above_hull_meV_per_atom": 0, "magnetic_order": "none"}, "notes_on_the_results": {"notes": ["Without the coupling, neither edge is a threefold level that lies clear of the other bands, so no split-off energy is given.", "Spins at the valence edge: the band's two branches lie 4.6 meV apart. The edge lies 0.046 Å⁻¹ from R, where time reversal makes them meet, and 2.5 meV higher than the band there. At R the level is fourfold, or nearly, so no one linear coefficient describes it.", "Spins at the conduction edge: the band's two branches lie 4.5 meV apart. The edge lies 0.020 Å⁻¹ from Γ, where time reversal makes them meet, and 1.0 meV lower than the band there. Near Γ they part by 2αk, with a linear coefficient α of 0.12 eV Å along [0 0 1] and next to nothing across it. The spins point towards the point or away from it, in a radial pattern, one way where k lies along [0 0 1] and the other way where it lies across that. Their component along any one axis makes up at most 89% of their squared length, with each direction of k weighted by its splitting squared. Rashba's pattern makes up 0% of the spins' squared length, with the same weights."]}, "run_times": {"this_property": ["r²SCAN+SOC single point with band energies (72 atoms, 8 k-points, with a search for the band edges over many further k-points): 24 min on 16 vCPUs (Intel Xeon)."]}}